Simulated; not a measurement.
{"formula": "KPN2", "space_group": "I-42d", "property": "effective masses", "method": {"name": "r²SCAN without spin–orbit coupling or phonons, as the bare bands' conductivity masses, averaged over each edge's carriers at 300 K", "program": "The DFT code and BoltzTraP2 26.3.1", "known_error": "In our tests against HSE06 with spin–orbit coupling, r²SCAN's mean masses were 8% off for the electrons of 12 semiconductors and 13% off for the holes of nine, which were mostly too light."}, "notes": ["A carrier's mass is the harmonic mean over directions.", "The distance to the next band is the least at one k-point, among the states within 0.1 eV of the edge.", "The remaining notes are on the crystal's structure and ground state.", "The gap in r²SCAN is typically 20 to 30% too narrow, by our tests."], "values": {"electron_mass_mₑ": 1.3, "electron_masses_by_direction_mₑ": {"in the ab plane": 1.7, "along c": 0.87}, "electron_density_of_states_mass_mₑ": 1.3, "effective_density_of_conduction_states_at_300_K_per_cm3": 3.8e+19, "conduction_bottom_at": "Γ", "distance_to_the_next_conduction_band_eV": 0.46, "hole_mass_mₑ": 1.1, "hole_masses_by_direction_mₑ": {"in the ab plane": 1.2, "along c": 0.89}, "hole_density_of_states_mass_mₑ": 1.7, "effective_density_of_valence_states_at_300_K_per_cm3": 5.6e+19, "valence_top_at": "Γ", "distance_to_the_next_valence_band_eV": 0.0}, "structure": {"cell": {"a": 5.229, "c": 7.239}, "sites": [["K", "4a", 0, 0, 0], ["P", "4b", 0, 0, 0.5], ["N", "8d", 0.43, 0.25, 0.125]], "relaxed_in": "r²SCAN", "starting_structure": "a calculated one, made by putting other elements into a structure from the Materials Project or the Crystallography Open Database and relaxing it with the learned potential PET-OMat"}, "ground_state": {"method": "r²SCAN", "program": "dft", "energy_above_hull_meV_per_atom": 0, "magnetic_order": "none"}, "notes_on_the_results": {"notes": ["Two bands meet at the valence top, to within 5 meV."]}, "run_times": {"this_property": ["r²SCAN single point with band energies, 3 runs (8 atoms, 5×5×5 k-mesh): from 7 s (bands at 59 k-points) to 11 s (bands at 80 k-points) on 4 vCPUs, summing to 27 s.", "r²SCAN single point with band energies, 2 runs (8 atoms, 5×5×5 k-mesh, bands at 320 k-points): 6 to 7 s each on 16 vCPUs (AMD EPYC).", "BoltzTraP2, band interpolation and Boltzmann transport (8 atoms, 3 bands, 273 irreducible k-points): 7 s on 4 vCPUs (AMD EPYC).", "Together these used 5.7 vCPU-minutes."]}}